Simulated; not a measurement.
{"formula": "TlDySiS4", "space_group": "P2_1/m", "property": "orbital make-up of the electronic states", "method": {"name": "r²SCAN+rVV10, with Löwdin's projections of the states", "program": "our DFT code", "known_error": "In our tests on 61 crystals, our DFT code and VASP agreed within 0.05 eV on a centre and 1 point on a share nine times in ten, but another choice of orbitals often changes a share by 10 to 60% of itself, and typically moves a centre by 0.1 eV, or by 0.3 for an early metal's d and 0.7 for a metal's p."}, "notes": ["Our DFT code projects the states on free atoms' orbitals, made orthogonal by Löwdin's method, and our own script averages over energy, so counts and shares are approximate.", "A shell's centre is the mean energy of the middle 80% of its filled states, over all its element's atoms, and its marks are the means around their 10% and 90% points. Its count includes its share of the bonds, so a formally empty shell has one too.", "Energies are from the valence-band top, and states are counted down to −17 eV. A shell may have gaps between its marks, so its centre is a mean and needn't be a level. Weight in a distant band can pull a mark far out, and the centre too.", "The shares of the highest filled and the lowest empty state are means over any states that are degenerate with them. Those within 0.3 eV can differ, since a flatter band nearby can outweigh that state.", "The rest of the states lies in shells that aren't named, such as most elements' outer s, or in no orbital, as between the atoms. Most metals' empty p shells aren't projected on, so their neighbours' counts and shares take in part of that weight.", "The d shell of Dy is wide enough to take in part of the neighbours' states, so its weight in the filled states can be too high.", "These states are calculated without spin–orbit coupling, which would split Tl 6p.", "The remaining notes are on the crystal's structure and ground state.", "Dy is calculated as trivalent, with its 4f electrons held in the core, so their moment and levels are left out. Its PAW file is pslibrary's, regenerated with an added f projector that was set by agreement with VASP.", "The gap in r²SCAN+rVV10 is usually too narrow, but the 4f levels that are left out, above all Pr's and Tb's, can really lie inside a wide gap, and make the real one narrower still.", "With spin–orbit coupling a gap in r²SCAN+rVV10 is usually too narrow, so it needn't be nearer the real one than the gap without.", "The ground state's values with spin–orbit coupling are our DFT code's without it, plus the changes that VASP finds in r²SCAN, since our DFT code can't add it with our PAW files that hold 4f electrons in the core."], "caution": "The crystal's structure or ground state is in some doubt; see the notes after the results.", "structure": {"cell": {"a": 6.325, "b": 6.492, "c": 8.582, "beta": 108.25}, "sites": [["Tl", "2e", 0.2415, 0.25, 0.4348], ["Dy", "2e", 0.2691, 0.25, 0.9473], ["Si", "2e", 0.7176, 0.25, 0.8227], ["S", "2e", 0.9192, 0.25, 0.0719], ["S", "2e", 0.9109, 0.25, 0.664], ["S", "4f", 0.5053, 0.0034, 0.2139]], "relaxed_in": "r²SCAN+rVV10", "starting_structure": "a calculated one from the Alexandria database"}, "values": {"filled_shells": {"Tl 6s": {"electrons_per_atom": 1.9, "centre_eV": -3.68, "lower_mark_eV": -5.4, "upper_mark_eV": -0.8}, "Tl 6p": {"electrons_per_atom": 0.8, "centre_eV": null, "lower_mark_eV": null, "upper_mark_eV": -1.1}, "Dy 5d": {"electrons_per_atom": 1.7, "centre_eV": null, "lower_mark_eV": null, "upper_mark_eV": -0.9}, "Si 3p": {"electrons_per_atom": 2.2, "centre_eV": null, "lower_mark_eV": null, "upper_mark_eV": -2.8}, "S 3p": {"electrons_per_atom": 4.7, "centre_eV": -2.1, "lower_mark_eV": -4.9, "upper_mark_eV": -0.5}}, "shares_within_0.3_eV_of_the_valence_band_top_percent": {"S 3p": 90, "Tl 6s": 6, "Dy 5d": 2, "Tl 6p": 1, "the rest": 2}, "shares_within_0.3_eV_of_the_conduction_band_bottom_percent": {"Dy 5d": 40, "Tl 6p": 22, "S 3p": 10, "Si 3p": 3, "the rest": 24}, "shares_of_the_highest_filled_state_percent": {"S 3p": 98, "the rest": 2}, "shares_of_the_lowest_empty_state_percent": {"Dy 5d": 54, "S 3p": 15, "Tl 6p": 4, "Si 3p": 2, "the rest": 24}}, "ground_state": {"method": "r²SCAN+rVV10", "program": "our DFT code", "energy_above_hull_meV_per_atom": 0, "magnetic_order_without_4f_moments": "none"}, "notes_on_the_results": {"notes": ["Part of Tl 6p lies far down, among the s bands, which pull its lower mark down to −12.8 eV, and can pull its centre too, which comes out at −4.36 eV, so neither is given as a value.", "Part of Dy 5d lies far down, among the s bands, which pull its lower mark down to −12.0 eV, and can pull its centre too, which comes out at −3.37 eV, so neither is given as a value.", "Part of Si 3p lies far down, among the s bands, which pull its lower mark down to −12.3 eV, and can pull its centre too, which comes out at −6.74 eV, so neither is given as a value.", "The remaining notes are on the crystal's structure and ground state.", "The ground state's band edges weren't searched for again with spin–orbit coupling, so its gap with that may be too wide."]}, "run_times": {"this_property": ["Our DFT code, r²SCAN+rVV10 single point with density of states (14 atoms, 48 k-points, 567-point k-mesh for the density of states): 36 s on 16 vCPUs (Intel Xeon)."]}}